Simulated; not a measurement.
{"formula": "Pb2ZrTiO6", "space_group": "P4mm", "property": "point defect", "of": {"defect": "Zr on Ti's site"}, "method": {"name": "HSE06 supercell at one k-point, with the atoms held where r²SCAN left them after a search in PBEsol, and corrected for its size", "program": "VASP 6.6.1, with our DFT code for the band gap and the permittivities, and pydefect 0.10.1 for the correction", "known_error": "This sort of defect wasn't checked systematically, but donors' levels deeper than 0.1 eV were 0.3 eV from measured ones on average, and anion vacancies' 0.5 eV."}, "notes": ["Charges from +2 to −2 were calculated, in a supercell of 80 atoms whose images lie 11.3 Å apart. There, at one mean-value k-point, away from Γ, VASP relaxed 15 defect structures with PBEsol, and then, with r²SCAN, the best at each charge that the defect held. A relaxation stops, often at its first step in the second functional, once it is predicted to gain under 4 meV more in the first or 8 meV in the second, and that gain is counted. One that runs out of steps may have up to 50 meV left. The size correction (after Kumagai and Oba) uses a static permittivity of 20 to 161 by axis.", "Where Zr has a partly filled d or f shell, its levels are less sure, since its structures and spins are r²SCAN's, and a hybrid too can misplace such a shell.", "An electron that might trap itself beside it wasn't sought. This Zr has no valence electron left to give once the defect's charge is 0, so at +2 the further holes are on the host's atoms, some of which may have formed a new bond. Only the nearest neighbours are listed, so longer bonds may be left out.", "In such a compound of Pb and Ti, HSE06's gap may be too wide as well as too narrow, and the levels' depths err with it.", "The remaining notes are on the crystal's structure and ground state.", "The gap in r²SCAN is typically 20 to 30% too narrow, by our tests.", "With spin–orbit coupling a gap in r²SCAN is usually too narrow, so it needn't be nearer the real one than the gap without."], "caution": "Some of these results are doubtful; see the notes after them.", "values": {"host_band_gap_eV": 3.47, "stable_charges": null, "transition_levels": [{"charges": "+2/0", "above_valence_band_eV": null, "below_conduction_band_eV": null}]}, "structure": {"cell": {"a": 5.646, "c": 4.324}, "sites": [["Pb", "2c", 0.5, 0, 0], ["Zr", "1a", 0, 0, 0.4384], ["Ti", "1b", 0.5, 0.5, 0.4486], ["O", "1a", 0, 0, 0.8948], ["O", "1b", 0.5, 0.5, 0.8516], ["O", "4d", 0.2584, 0.2584, 0.3537]], "relaxed_in": "r²SCAN", "starting_structure": "a calculated one from the Materials Project"}, "ground_state": {"method": "r²SCAN", "program": "our DFT code", "energy_above_hull_meV_per_atom": 21, "magnetic_order": "none"}, "notes_on_the_results": {"notes": ["VASP then ran HSE06 on two of the defect's structures and on the perfect cell, with the atoms held. Those are the states that were stable in r²SCAN or might become so, and the hybrid hasn't tested any other charge. The valence-band top is the perfect cell's highest level, moved by r²SCAN's step from its k-point to the true top, and the gap of 3.5 eV is HSE06's by our DFT code. These values leave out spin–orbit coupling, which narrows the ground state's gap by 0.18 eV.", "As the Fermi level rises through the gap, the defect's charge seems to go from +2 to 0. (+2/0) isn't settled: at a charge of +1, its electron might trap itself in so polar a crystal, and no distortion that would trap it was calculated. Whatever that state's energy, the charges +2 and 0 cross 0.17 eV above the valence-band top and 3.31 eV below the conduction-band bottom. The charge of 0 may not be stable at all, since the state at a charge of +1 may lie lower. No negative state was found to be stable in the gap.", "Counting from the valence-band top, the study from r²SCAN's energies, in the same gap, has (+2/0) unsettled at 0.04 eV.", "At a charge of 0, it has 5 O at 1.95 to 2.07 Å, where Ti had 5 O at 1.74 to 1.97 Å. At a charge of +2, it has 6 O at 1.95 to 2.14 Å, where Ti had 5 O at 1.74 to 1.97 Å, and lies 0.6 Å off the site, and one O atom has moved 1.3 Å off its site.", "At a charge of +2, HSE06 leaves a force of 0.9 eV/Å, net of any in the perfect cell, on an atom, so that state might gain up to some tenths of an eV by relaxing."]}, "run_times": {"this_property": ["Our DFT code, r²SCAN single point (10 atoms, 72 k-points): 4 s on 4 vCPUs (AMD EPYC 9R45).", "Our DFT code, HSE06 single point with band energies (10 atoms, 64 k-points, bands at 2 k-points): 24 s on 16 vCPUs (Intel Xeon 6975P-C).", "Our DFT code, r²SCAN single point with band energies (10 atoms, 175 k-points, bands at 4 k-points): 6 s on 4 vCPUs (AMD EPYC).", "Our DFT code, r²SCAN DFPT Γ-point phonons, permittivity and Born charges with their ground state (10 atoms, 72 k-points, further k-points of its own for the field's response): 61 s on 4 vCPUs (Intel Xeon 6975P-C).", "Our DFT code, r²SCAN DFPT Γ-point phonons with their ground state (10 atoms, 250 k-points): 62 s on 4 vCPUs (Intel Xeon 6975P-C).", "pydefect, finite-size charge corrections, 21 runs: 2 to 12 s each on 4 vCPUs, summing to 83 s.", "Its runs, timed or not, include those on the perfect crystal, and the semilocal search for the defect's structures."]}}